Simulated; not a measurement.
{"formula": "Na5GdMo4O16", "space_group": "I4_1/a", "property": "electronic permittivity and Born charges", "method": {"name": "HSE06 perturbation theory, with the ions held, on the structure from r²SCAN, in its magnetic order", "program": "dft", "known_error": "In our tests of HSE06 on 15 magnetic insulators, beside four in which it gave no value or didn't finish, the electronic permittivity was typically 6% from the measured one, and no crystal's mean error was much over 10%, except in two compounds of Eu, whose values were 20 and 51% too high."}, "notes": ["The indices and the reflectance, at normal incidence, hold well below the gap and above the vibrations, and the polarisability is by Clausius and Mossotti's relation. A single permittivity is a mean over directions, and the single index and the reflectance follow from the mean electronic permittivity. The principal indices are listed lowest first, and the birefringence is their spread.", "Tensors have x along a and y in the plane of a and b, and a Born tensor is that of the atom at its site's listed position, with a row for each direction of the field. An element's sites are numbered in the structure's order.", "The structure's stability wasn't tested in HSE06.", "The remaining notes are on the crystal's structure and ground state.", "In a wide-gap oxide of Ti, V, Nb, Ta, Mo or W, the gap in r²SCAN is typically 0 to 15% below the measured edge of absorption, by our tests.", "r²SCAN can choose the wrong magnetic order, or give one to a crystal that really has none."], "caution": "The crystal's structure or ground state is in some doubt; see the notes after the results.", "values": {"electronic_permittivity": 3.03, "refractive_index": 1.74, "principal_refractive_indices": [1.736, 1.736, 1.75], "birefringence": 0.014, "reflectance_below_the_gap": 0.073, "electronic_polarisability_Å3_per_formula_unit": 35.8, "electronic_permittivity_tensor": [[3.01, 0, 0], [0, 3.01, 0], [0, 0, 3.06]], "born_charges_e": [{"site": "Na1", "mean": 1.21, "tensor": [[1.06, -0.13, 0], [0.13, 1.06, 0], [0, 0, 1.51]]}, {"site": "Na2", "mean": 1.22, "tensor": [[1.37, 0.03, 0.06], [-0.12, 1.16, -0.09], [0.16, -0.13, 1.12]]}, {"site": "Gd", "mean": 4.49, "tensor": [[4.62, 0.24, 0], [-0.24, 4.62, 0], [0, 0, 4.22]]}, {"site": "Mo", "mean": 4.19, "tensor": [[3.7, -0.15, -0.33], [0.19, 4.43, 0.25], [0.14, 0.73, 4.43]]}, {"site": "O1", "mean": -1.53, "tensor": [[-2.03, 0.4, 0.85], [0.38, -1.0, -0.28], [1.02, -0.14, -1.55]]}, {"site": "O2", "mean": -1.9, "tensor": [[-2.36, 0.07, -1.43], [0, -1.08, 0.08], [-1.41, 0.09, -2.26]]}, {"site": "O3", "mean": -1.88, "tensor": [[-0.96, -0.45, -0.32], [-0.5, -3.22, -0.66], [-0.08, -0.55, -1.47]]}, {"site": "O4", "mean": -1.52, "tensor": [[-0.82, -0.01, -0.23], [-0.03, -2.03, -1.06], [-0.11, -1.1, -1.7]]}]}, "structure": {"origin_choice": 2, "cell": {"a": 11.432, "c": 11.368}, "sites": [["Na", "4a", 0, 0.25, 0.125], ["Na", "16f", 0.1215, 0.0459, 0.843], ["Gd", "4b", 0, 0.25, 0.625], ["Mo", "16f", 0.0943, 0.0686, 0.3611], ["O", "16f", 0.0297, 0.3983, 0.2746], ["O", "16f", 0.061, 0.3636, 0.7913], ["O", "16f", 0.0838, 0.4313, 0.562], ["O", "16f", 0.1803, 0.4656, 0.9822]], "relaxed_in": "r²SCAN", "starting_structure": "a calculated one from the Materials Project"}, "ground_state": {"method": "r²SCAN", "program": "dft", "energy_above_hull_meV_per_atom": 0, "magnetic_order": "ferromagnetic", "kind_of_order_is_decided_in_this_method": false}, "notes_on_the_results": {"notes": ["The remaining notes are on the crystal's structure and ground state.", "The magnetic order is undecided, since the lowest states are too close to rank with confidence."]}, "run_times": {"this_property": ["HSE06 single point (52 atoms, 4 k-points, spin-polarised): 1.8 min on 16 vCPUs (Intel Xeon).", "HSE06 DFPT permittivity and Born charges with their ground state (52 atoms, 4 k-points, further k-points of its own for the field's response, spin-polarised): 22 min on 32 vCPUs (Intel Xeon).", "Together these used 12 vCPU-hours."]}}